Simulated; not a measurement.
{"formula": "Ru2O5", "space_group": "C2/m", "property": "band gap and magnetic moments under pressure", "method": {"name": "r²SCAN, from cells of slightly less and more volume with the shape and atoms relaxed, at 0 K", "program": "dft", "known_error": "In our tests of r²SCAN on nine mostly stiff crystals without moments, the gap's dE/d ln V was on average 1.0 eV from the measured one and its dE/dP 7 meV per GPa, though a soft crystal's error per GPa can be many times that, and those tests say nothing of a magnet's slopes."}, "notes": ["The remaining notes are on the crystal's structure and ground state.", "r²SCAN can choose the wrong magnetic order, or give one to a crystal that really has none."], "caution": "Some of these results are doubtful; see the notes after them.", "values": {"gap_slope_with_pressure_meV_per_GPa": -4.9, "gap_slope_with_log_volume_eV": 0.46, "least_direct_gap_slope_with_log_volume_eV": -0.94, "log_moment_slope_with_log_volume": -0.34, "hydrostatic_bulk_modulus_GPa": 92.9}, "structure": {"cell": {"a": 9.386, "b": 3.858, "c": 6.118, "beta": 128.14}, "sites": [["Ru", "4i", 0.087, 0, 0.8009], ["O", "2a", 0, 0, 0], ["O", "4i", 0.141, 0, 0.5435], ["O", "4i", 0.3558, 0, 0.1358]], "relaxed_in": "r²SCAN", "starting_structure": "a calculated one from the Open Quantum Materials Database"}, "ground_state": {"method": "r²SCAN", "program": "dft", "energy_above_hull_meV_per_atom": 91, "band_gap_eV": 0.44, "magnetic_order": "antiferromagnetic"}, "notes_on_the_results": {"notes": ["With 2% less and more volume (steps of 0.02 in ln V), and the shape and atoms relaxed, in the same magnetic order, the pressure changes by +1.84 and −1.88 GPa, which is a bulk modulus of 92.9 GPa. Each 1% of volume changes a by 0.75%, b by 0.11% and c by −0.04%, and the angles too.", "The r²SCAN gap changes by −10 meV when squeezed and by +8 meV when stretched, so dE/d ln V is 0.46 eV and dE/dP is −4.9 meV per GPa.", "The least direct gap changes by +18 meV when squeezed and by −20 meV when stretched, so its dE/d ln V is −0.94 eV and its dE/dP is 10.1 meV per GPa.", "The integral of the spin density's size, which is 0.54 μB per atom, changes by +0.73% when squeezed and by −0.63% when stretched, so d ln m/d ln V is −0.34.", "A slope of under 1 eV in the volume is within the method's error, so even its sign is unsure.", "The remaining notes are on the crystal's structure and ground state.", "The crystal's relaxation began in space group P-1 with 7 atoms in the primitive cell, and ended within 0.03 Å of the higher symmetry of space group C2/m.", "The crystal lies 91 meV per atom above another structure of this formula, one from Alexandria in space group C2/c.", "Without a U, the gap in r²SCAN of a compound with moments on an open d shell can be several times too narrow.", "The ground state leaves out spin–orbit coupling, which is strong on Ru, and can change or remove the moments, and with them the order and any gap."]}, "run_times": {"this_property": ["r²SCAN relaxation in a fixed cell, 7 runs (7 atoms, 400 k-points, spin-polarised): from 13 s (1 step) to 29 s (4 steps) on 16 vCPUs (AMD EPYC), summing to 2.4 min.", "r²SCAN single point with band energies, 3 runs (7 atoms, 400 k-points, bands at 94 k-points, spin-polarised): 10 to 13 s each on 16 vCPUs (AMD EPYC), summing to 35 s.", "Together these used 47 vCPU-minutes."]}}